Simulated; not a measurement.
{"title": "A matched pair for the selective deposition of HfO₂: HfCl₄, with SiMe₃(NMe₂) as the inhibitor, on oxidised Co and on SiO₂", "precursor": "HfCl₄ [hafnium tetrachloride]", "inhibitor": "SiMe₃(NMe₂) [(dimethylamino)trimethylsilane]", "co-reactant": "H₂O [water]", "series": ["Selective deposition: HfCl₄ [hafnium tetrachloride], after SiMe₃(NMe₂) [(dimethylamino)trimethylsilane], on two surfaces. The first is each member in turn, and the second is amorphous SiO₂ with 4.1 OH per nm²", "Selective deposition: HfCl₄ [hafnium tetrachloride], after each inhibitor, on two surfaces. The first is wurtzite CoO(0001) with 5.7 bridging OH per nm² (a model of cobalt's native oxide), and the second is amorphous SiO₂ with 4.1 OH per nm²"], "method": "Plane-wave PAW DFT, on periodic slabs. Learned potentials quenched any glass and proposed the poses and paths, and r²SCAN+rVV10 refined the lowest, so it gives the structures, bond lengths and charges. The other functionals' energies are single points on those structures, with hybrids only where the slab has a gap. A lower pose or path may exist, and only a few sorts of first reaction were searched. On a layer those were up to three sorts at what is left of the surface, and one attack on the inhibitor.", "known_errors": "Such calculations failed our test of whether they predict a measured selectivity. A kinetic rule, which we fixed beforehand, turned their energies into a call of growth on one surface, on the other, or with no selectivity. It was right for 22 of 50 published cases (44%), where always saying “no selectivity” is right for 25. Of the 25 selective cases it got 6 and had 3 backwards, and it called 9 of the other 25 selective. Where all the functionals agreed it was right for 19 of 38. On 24 further cases it got 11, as does that same guess. This tests the slabs, the energies and that rule together, and says nothing of any one energy's accuracy. The simpler comparisons of rates that are given here weren't tested themselves, and neither they nor the methods' agreement should be read as a forecast of whether or where a film grows. Each surface is one small, ideal patch, which is taken to stay as it is. A rate is that of the most reactive site that was found, however scarce, so a face with few such sites can seem as reactive as one with many. Steps, grain boundaries, dirt, later reactions, the precursor's decomposition in the gas and the growth of nuclei are left out, so a ratio of first steps' rates isn't a film's selectivity. This method's transition states missed our check against measurements: r²SCAN+rVV10 put 18 of 19, mostly of small molecules on silicon and metals, lower against the gas than experiments do, and was off by 0.38 eV on average (76% of their mean size, or 3.7 decades in a rate at 250 °C), and rev-vdW-DF2 by 0.30 eV (59%). A second check judged r²SCAN+rVV10's mean errors by pass marks that we fixed beforehand. Its measurements are mostly of small molecules, and its desorptions mostly of weakly bound ones, near 200 K. The 55 free-energy barriers to desorption from metals were 22% off, mostly too high, which passes, but is no better than guessing one value for all (rev-vdW-DF2 was 30% off, mostly too low, and misses). Without Au and Ag r²SCAN+rVV10's error is 32%, which would miss. The 31 on bare oxides and graphite were 18% off, which passes (rev-vdW-DF2 was 29% off, and misses). The 20 prefactors of desorption were 1.5 decades off, mostly too high, which only just passes, but is no better than guessing one value for all. The 16 free-energy barriers to a first reaction on metals were 26% off, mostly too low, which misses (rev-vdW-DF2 was 26% off, mostly too low, and misses). The 14 free-energy barriers to a layer's decomposition on metals were 51% off, mostly too high, which misses, and is no better than guessing one value for all (rev-vdW-DF2 was 50% off, and misses). The worst was four times too high, in a perfect layer that left its fragments no free site, and 3 more layers gave no value. The 10 chances that a precursor reacts at a collision were 4.2 decades off, too high in 8, which misses, and is no better than guessing one value for all (rev-vdW-DF2 was 4.0 decades off, too high in 8, and misses). About half of those references are our estimates from the dose that saturates a face, whereas the calculation is for its best site. The 12 chances that H₂ or CH₄ reacts at a collision with a metal were 1.6 decades off, too high in 12, which passes (rev-vdW-DF2 was 1.0 decades off, too high in 10, and passes). The 43 full layers' densities were 27% off, which misses. On metals the outcome was right for 42 of 43 molecules that react on heating, and 18 of 27 that leave whole, which misses. Another 5 of its slowest cases hadn't ended. No rate was checked for a precursor of Mo, Ru or Hf, on a native oxide, or for any precursor on a layer. On the cobalt oxide, rev-vdW-DF2 and optB88-vdW nearly close the slab's gap (to 0.1 and 0.2 eV, against 0.9 in r²SCAN+rVV10 and 2.6 in HSE06-D3(BJ)), so their values there deserve less trust. For two layers' loss by heat they put the products 0.4 to 1.1 eV (18 to 36%) below r²SCAN+rVV10's, where HSE06-D3(BJ) put them 0.3 eV above. The SiO₂ slab isn't in its lowest form. The values here count from the slab as it was prepared, unless they say otherwise.", "definitions": "Energies are electronic ones, in eV, with no zero-point term. A binding energy, a top and a reaction energy count from the surface and the molecule apart, and are negative where they lie lower. A reaction's top is its highest saddle, or what stands in for one, and its products may lie higher still. Its barrier is that top above the whole molecule's bound state, as it's given. No barrier was searched between that state and the gas or a path's start, so the desorption barrier is taken as the binding's size. A reaction's values are those of the site where its path was followed, and its product may lie lower at another. A table of the fastest reaction's rates takes each method's own fastest at each temperature. But on a layer each reaction's way in from the gas was followed too, and gives the top where it's the harder step. A layer's loss counts from the intact layer, with any co-reactant apart. It's that of one of the better-held molecules, so a weaker one may go sooner, and the last ones later. A method that has no value for it is given r²SCAN+rVV10's in the fates. Those and the uptakes are a freshly dosed layer's, before any co-reactant. A star marks what is bound to the surface, and ·H a molecule or ligand that has taken up a hydrogen.", "rates": {"about": "Rates are by transition-state theory, from each named method's energies on r²SCAN+rVV10's structures, with a value for each temperature. The spread is the range of the methods' logarithms. rev-vdW-DF2 and optB88-vdW are close kin, so their agreement shows little. Gases are ideal, with their translation, rigid rotation, symmetry number and spin. Calculated vibrations are r²SCAN+rVV10's harmonic ones, of the whole molecule and of the surface's light atoms that it engages. A small imaginary one counts as real, and any under 50 cm⁻¹ is raised to that. Vibrations from the clean face are r²SCAN+rVV10's harmonic ones for the same sort of state without the inhibitor, so they leave out any entropy that crowding takes. Estimated vibrations come from a rule of ours, which turns a gas's rigid motions into soft vibrations and is fitted to calculated ones, so their prefactors are only typical ones. On 919 calculated states, most of them outside that fit, it misses the free energy's thermal part by 12% on average (about 13-fold in a rate at 280 °C), and by far more with bulky ligands, so it's shifted to match a like calculated state where there is one. Every site is taken to cover 0.2 nm², to match the calculated one, to ignore its neighbours and to trap each molecule that strikes it while it's empty. Desorption follows from that by detailed balance. “At once” marks a constant over kT/h, about 10¹³ s⁻¹, where this theory fails and no spread is given. A reaction's rate is how fast an unreacted site is converted for good, if that were its only reaction. A product can fall back until its by-product leaves, or until a further step uses it up, which is assumed to take a second. Only the time that a site spends unreacted is counted, so a rate can exceed that step's. A reaction with no barrier, whose product lies below the bound molecule, is taken straight from the gas, with no wait as that molecule, so its rate is an upper limit. A layer's group that leaves as a molecule counts as lost only once it's in the gas. The rate includes the wait for a molecule, so it can't exceed the collisions, and methods that all reach that limit may still differ on the barrier. Tunnelling, other conformers and a weakly bound molecule's free gliding are left out, so the spread isn't the whole error. These are single steps on an ideal face, and not rates of growth.", "celsius": [150, 250, 350], "pressures_Pa": {"precursor": 10, "inhibitor": 100, "co-reactant": 100}}, "surfaces": {"oxidised Co": {"is": "wurtzite CoO(0001) with 5.7 bridging OH per nm² (a model of cobalt's native oxide)", "note": "A real native oxide is disordered, has the metal beneath it, and is closer to Co(OH)₂ and rock-salt CoO, whose Co has six bonds. Wurtzite stands in for those because a rock-salt slab had several orbital states within about 0.1 eV, between which repeated runs differed. No Hubbard U is applied to Co.", "slab's_band_edges_from_the_vacuum_eV": {"r²SCAN+rVV10": {"highest_filled": -4.19, "lowest_empty": -3.25}, "HSE06-D3(BJ)": {"highest_filled": -5.26, "lowest_empty": -2.65}}}, "SiO₂": {"is": "amorphous SiO₂ with 4.1 OH per nm²", "note": "This is one patch of 1.5 nm² of one glass, whose sites differ from each other and from other patches'. It has strained small rings, and hollows about 5 Å deep.", "slab's_band_edges_from_the_vacuum_eV": {"r²SCAN+rVV10": {"highest_filled": -8.15, "lowest_empty": -1.93}, "HSE06-D3(BJ)": {"highest_filled": -9.09, "lowest_empty": -1.75}}}}, "precursor_on_the_clean_surfaces": {"SiO₂": {"cell": "1.45 nm², 101 atoms before the gas, 1×1 k-points and 540 eV", "whole_molecule": {"held_by": "2 bonds between its Hf and the face's O and 2 hydrogen bonds between its Cl and the face's H", "shortest_distances_Å": {"its Hf to the face's O": 2.32, "its Cl to the face's H": 2.36}, "its_most_stretched_bond": "Hf–Cl, by 6%", "bader_charge_of_the_bound_molecule_e": -0.04, "binding_energy_eV": {"r²SCAN+rVV10": -1.32, "rev-vdW-DF2": -1.03, "optB88-vdW": -1.28, "HSE06-D3(BJ)": -1.36, "ωB97M-V": -1.44, "spread": "0.41 eV (31%)"}, "vibrations": "calculated", "desorption": {"log10_prefactor_per_second_at_250_C": 17.4, "log10_rate_constant_per_second": {"r²SCAN+rVV10": [3.0, 5.7, 7.6], "rev-vdW-DF2": [6.4, 8.5, 9.9], "optB88-vdW": [3.5, 6.2, 8.0], "HSE06-D3(BJ)": [2.5, 5.4, 7.3], "ωB97M-V": [1.6, 4.6, 6.7], "spread": [4.8, 3.9, 3.2]}}}, "fastest_reaction_by_r²SCAN+rVV10_at_250_C": {"equation": "O–H* + HfCl₄ → O–HfCl₃* + HCl", "sort": "exchange of its Cl with the face's O–H", "lengths_at_its_top_Å": {"O–H, parting": 1.39, "H–Cl, forming": 1.43}, "reaction_energy_with_the_by_product_in_the_gas_eV": {"r²SCAN+rVV10": -0.56, "rev-vdW-DF2": -0.43, "optB88-vdW": -0.59, "HSE06-D3(BJ)": -0.66, "ωB97M-V": -0.67, "spread": "0.24 eV (43%)"}, "desorption_barrier_of_the_by_product_eV": {"r²SCAN+rVV10": 0.5, "rev-vdW-DF2": 0.4, "optB88-vdW": 0.49, "HSE06-D3(BJ)": 0.43, "ωB97M-V": 0.49, "spread": "0.10 eV (20%)"}, "vibrations": "calculated", "log10_prefactor_per_second_at_250_C": 12.5}}}, "inhibitor_on_the_clean_surfaces": {"oxidised Co": {"cell": "1.40 nm², 120 atoms before the gas, 1×1 k-points and 540 eV", "whole_molecule": {"held_by": "1 hydrogen bond between its N and the face's H", "shortest_distances_Å": {"its N to the face's H": 1.92}, "bader_charge_of_the_bound_molecule_e": 0.02, "binding_energy_eV": {"r²SCAN+rVV10": -0.81, "rev-vdW-DF2": -0.68, "optB88-vdW": -0.88, "HSE06-D3(BJ)": -0.79, "spread": "0.20 eV (25%)"}, "vibrations": "calculated", "desorption": {"log10_prefactor_per_second_at_250_C": 17.6, "log10_rate_constant_per_second": {"r²SCAN+rVV10": [9.1, 10.8, 11.9], "rev-vdW-DF2": [10.7, 12.0, 12.9], "optB88-vdW": [8.3, 10.1, 11.3], "HSE06-D3(BJ)": [9.3, 10.9, 12.0], "spread": [2.4, 1.9, 1.6]}}}, "fastest_reaction_by_r²SCAN+rVV10_at_250_C": {"equation": "SiMe₃(NMe₂) → SiMe₃* + NMe₂* (one of its paths)", "sort": "scission of its Si–NMe₂ bond", "lengths_at_its_top_Å": {"Si–N, parting": 2.5, "Si–O, forming": 1.77, "N–Co, forming": 2.01}, "bader_charge_of_the_gas's_atoms_at_its_end_e": 0.27, "reaction_energy_eV": {"r²SCAN+rVV10": -1.3, "rev-vdW-DF2": -1.17, "optB88-vdW": -1.39, "HSE06-D3(BJ)": -1.21, "spread": "0.22 eV (17%)"}, "vibrations": "calculated", "log10_prefactor_per_second_at_250_C": 10.7}, "other_reactions": [{"equation": "SiMe₃(NMe₂) → SiMe₃* + NMe₂* (one of its paths)", "doubts": ["Some of these results are doubtful; see the notes after them."], "r²SCAN+rVV10": {"reaction_energy_eV": -1.03}, "notes_on_the_results": {"doubts": ["No barrier was found.", "At 250 °C its product mostly falls back.", "Its path starts from a shallow minimum 0.45 eV above the bound molecule in r²SCAN+rVV10, so a molecule that has settled needs at least that much."]}}, {"equation": "O–H* + SiMe₃(NMe₂) → O–SiMe₃* + HNMe₂", "doubts": ["Some of these results are doubtful; see the notes after them."], "r²SCAN+rVV10": {"reaction_energy_with_the_by_product_in_the_gas_eV": -0.82}, "notes_on_the_results": {"doubts": ["Another proposed path, which might be lower, came to nothing in DFT.", "Its saddle is very loose, or another motion's."]}}]}, "SiO₂": {"cell": "1.45 nm², 101 atoms before the gas, 1×1 k-points and 540 eV", "whole_molecule": {"held_by": "1 hydrogen bond between its N and the face's H", "shortest_distances_Å": {"its N to the face's H": 1.61}, "its_most_stretched_bond": "Si–N, by 3%", "bader_charge_of_the_bound_molecule_e": 0.12, "binding_energy_eV": {"r²SCAN+rVV10": -1.08, "rev-vdW-DF2": -1.06, "optB88-vdW": -1.3, "HSE06-D3(BJ)": -1.18, "ωB97M-V": -1.06, "spread": "0.24 eV (22%)"}, "vibrations": "calculated", "desorption": {"log10_prefactor_per_second_at_250_C": 18.4, "log10_rate_constant_per_second": {"r²SCAN+rVV10": [6.5, 8.8, 10.3], "rev-vdW-DF2": [9.0, 10.5], "optB88-vdW": [4.0, 6.7, 8.6], "HSE06-D3(BJ)": [5.4, 9.6], "ωB97M-V": [6.9, 9.1, 10.6]}}}, "fastest_reaction_by_r²SCAN+rVV10_at_250_C": {"equation": "O–H* + SiMe₃(NMe₂) → O–SiMe₃* + HNMe₂", "doubts": ["Some of these results are doubtful; see the notes after them."], "sort": "exchange of its NMe₂ with the face's O–H", "lengths_at_its_top_Å": {"O–H, parting": 2.16, "H–N, forming": 1.02, "Si–O, forming": 1.93}, "reaction_energy_with_the_by_product_in_the_gas_eV": {"r²SCAN+rVV10": -0.99, "rev-vdW-DF2": -0.92, "optB88-vdW": -1.02, "HSE06-D3(BJ)": -1.01, "ωB97M-V": -1.0, "spread": "0.10 eV (10%)"}, "desorption_barrier_of_the_by_product_eV": {"r²SCAN+rVV10": 0.51, "rev-vdW-DF2": 0.47, "optB88-vdW": 0.66, "HSE06-D3(BJ)": 0.54, "ωB97M-V": 0.54, "spread": "0.19 eV (37%)"}, "vibrations": "calculated", "log10_prefactor_per_second_at_250_C": 12.1, "notes_on_the_results": {"doubts": ["An approximate top stands in for its transition state, so its rate is rough.", "Its top is a saddle that a separate search of ours found, and wasn't converged again here."]}}}}, "inhibitor_layers": {"oxidised Co": {"form": "a layer of SiC₃H₉ from SiMe₃(NMe₂), held by Si–O bonds, in place of some of the face's H (SiMe₃(NMe₂) + H* → SiC₃H₉* + C₂H₇N)", "molecules_in_the_cell": 4, "molecules_per_nm2": 2.8, "height_Å": 3.5, "bonds_to_the_face": {"Si–O": {"for_each_molecule": 1.0, "mean_Å": 1.64}}, "share_of_the_face_hidden_from_above": 0.92, "widest_opening_from_above_Å": 0.7, "widest_opening_with_one_missing_Å": 5.4, "face's_protons_left_in_the_cell": {"O–H": 4}, "energy_of_adding_the_first_eV": {"r²SCAN+rVV10": -0.92, "rev-vdW-DF2": -0.76, "optB88-vdW": -0.9, "HSE06-D3(BJ)": -0.98, "spread": "0.22 eV (24%)"}, "loss_by_heat": {"equation": "C₃H₉OSi* + H* → C₃H₁₀OSi", "doubts": ["Some of these results are doubtful; see the notes after them."], "note": "In r²SCAN+rVV10 its top is crossed far faster than this, and the rate is set by the escape of what leaves.", "reaction_energy_with_the_by_product_adsorbed_eV": {"r²SCAN+rVV10": 1.34, "rev-vdW-DF2": 0.82, "optB88-vdW": 0.92, "HSE06-D3(BJ)": 1.53, "spread": "0.71 eV (53%)"}, "reaction_energy_with_the_by_product_in_the_gas_eV": {"r²SCAN+rVV10": 2.57, "rev-vdW-DF2": 1.68, "optB88-vdW": 2.08, "HSE06-D3(BJ)": 2.9, "spread": "1.22 eV (47%)"}, "vibrations": "calculated", "log10_rate_per_molecule_per_second": {"r²SCAN+rVV10": [-11.1, -5.5, -1.6], "rev-vdW-DF2": [-0.5, 3.1, 5.5], "optB88-vdW": [-5.3, -0.7, 2.3], "HSE06-D3(BJ)": [-15.0, -8.6, -4.3], "spread": [14.5, 11.7, 9.8]}, "notes_on_the_results": {"doubts": ["Its saddle is very loose, or another motion's."]}}, "loss_by_H₂O": {"equation": "C₃H₉OSi* + H₂O → C₃H₁₀OSi + OH*", "doubts": ["Some of these results are doubtful; see the notes after them."], "reaction_energy_with_the_by_product_in_the_gas_eV": {"r²SCAN+rVV10": 0.86, "rev-vdW-DF2": 0.68, "optB88-vdW": 0.92, "HSE06-D3(BJ)": 0.99, "spread": "0.31 eV (36%)"}, "the_same_with_the_product_settled_to_a_lower_form_which_the_rates_do_not_use_eV": {"r²SCAN+rVV10": 0.7, "rev-vdW-DF2": 0.58, "optB88-vdW": 0.8, "HSE06-D3(BJ)": 0.84, "spread": "0.26 eV (37%)"}, "vibrations": "calculated", "log10_rate_per_molecule_per_second": {"r²SCAN+rVV10": [-1.1, -0.7], "rev-vdW-DF2": [-3.2, -2.4, -1.8], "optB88-vdW": [-3.1, -1.5], "HSE06-D3(BJ)": [-3.7, -2.3, -1.7]}, "notes_on_the_results": {"doubts": ["A stretch of its way has no located saddle, and a higher one may lie there.", "Its saddle is very loose, or another motion's.", "This is of H₂O's binding. The face has rearranged under the bound molecule, in that 2 of its Co–O bonds parted. The binding includes that, and no barrier to it was searched for."]}}, "notes_on_the_results": {"doubts": ["The direct exchange is slow. This form is taken to come instead from the faster scission of the Si–N bond, whose amide then takes a proton of the face's and leaves as the amine, by steps whose barriers weren't calculated."]}}, "SiO₂": {"form": "a layer of SiC₃H₉ from SiMe₃(NMe₂), held by Si–O bonds, in place of some of the face's H (SiMe₃(NMe₂) + H* → SiC₃H₉* + C₂H₇N)", "molecules_in_the_cell": 4, "molecules_per_nm2": 2.8, "height_Å": 3.1, "bonds_to_the_face": {"Si–O": {"for_each_molecule": 1.0, "mean_Å": 1.67}}, "share_of_the_face_hidden_from_above": 0.79, "widest_opening_from_above_Å": 3.2, "widest_opening_with_one_missing_Å": 5.1, "face's_protons_left_in_the_cell": {"O–H": 2}, "energy_of_adding_the_first_eV": {"r²SCAN+rVV10": -1.06, "rev-vdW-DF2": -0.97, "optB88-vdW": -1.11, "HSE06-D3(BJ)": -1.12, "ωB97M-V": -1.06, "spread": "0.15 eV (14%)"}, "loss_by_heat": {"equation": "C₃H₉OSi* + H* → C₃H₁₀OSi", "doubts": ["Some of these results are doubtful; see the notes after them."], "reaction_energy_with_the_by_product_in_the_gas_eV": {"r²SCAN+rVV10": 2.16, "rev-vdW-DF2": 1.95, "optB88-vdW": 2.21, "HSE06-D3(BJ)": 2.31, "ωB97M-V": 2.17, "spread": "0.36 eV (17%)"}, "vibrations": "calculated and estimated", "log10_rate_per_molecule_per_second": {"r²SCAN+rVV10": [-5.6, -1.4, 1.1], "rev-vdW-DF2": [-3.7, -0.4, 1.9], "optB88-vdW": [-6.0, -1.5, 1.2], "HSE06-D3(BJ)": [-7.2, -2.5, 0.2], "ωB97M-V": [-5.7, -1.7, 0.8], "spread": [3.5, 1.7]}, "notes_on_the_results": {"doubts": ["Its top has no imaginary vibration among the atoms that were moved, so it's very flat, or needs more of the face to move.", "A path with a saddle 0.28 eV lower was passed over, for its poorer product or its other stages.", "The step C₃H₉OSi* + H* → C₃H₁₀OSi uses up a cell's 2 remaining acidic H, so by itself it can take at most 2 of its 4 molecules, and only thins the layer.", "The layer is crowded, in that its weakest molecule gains 0.4 eV less than a lone one in r²SCAN+rVV10. Any one molecule's loss can relieve that, so a fast loss may only thin the layer."]}}, "loss_by_H₂O": {"equation": "C₃H₉Si* + H₂O → C₃H₁₀OSi + H*", "doubts": ["Some of these results are doubtful; see the notes after them."], "reaction_energy_with_the_by_product_in_the_gas_eV": {"rev-vdW-DF2": 0.29, "optB88-vdW": 0.51, "HSE06-D3(BJ)": 0.46, "ωB97M-V": 0.45}, "vibrations": "calculated", "log10_rate_per_molecule_per_second": {"rev-vdW-DF2": [-12.5, -9.8], "HSE06-D3(BJ)": [-14.0, -11.0, -9.0], "ωB97M-V": [-13.4, -10.5, -8.6]}, "notes_on_the_results": {"doubts": ["The layer is crowded, in that its weakest molecule gains 0.4 eV less than a lone one in r²SCAN+rVV10. Any one molecule's loss can relieve that, so a fast loss may only thin the layer."]}}}}, "precursor_on_a_full_layer": {"oxidised Co": {"cell": "1.40 nm², with 168 atoms in the slab and its layer, 1×1 k-points and a cutoff of 540 eV", "whole_molecule": {"held_by": "no bond or hydrogen bond, going by distances", "shortest_distances_Å": {"its Hf to an inhibitor's H": 2.99}, "height_of_its_Hf_above_the_undisturbed_layer's_highest_heavy_atom_Å": 3.5, "bader_charge_of_the_bound_molecule_e": 0.0, "binding_energy_eV": {"r²SCAN+rVV10": -0.34, "rev-vdW-DF2": -0.29, "optB88-vdW": -0.45, "HSE06-D3(BJ)": -0.44, "spread": "0.16 eV (47%)"}, "vibrations": "estimated", "desorption": {"log10_rate_constant_per_second": {"r²SCAN+rVV10": ["at once", "at once", "at once"], "rev-vdW-DF2": ["at once", "at once", "at once"], "optB88-vdW": [12.5, "at once", "at once"], "HSE06-D3(BJ)": [12.5, "at once", "at once"]}}}, "fastest_reaction_by_r²SCAN+rVV10_at_250_C": {"equation": "O–[C₃H₉Si]* + HfCl₄ → O–HfCl₃* + [C₃H₉Si]Cl, where the inhibitor's group is in square brackets, and the product has changes beyond this equation (1 more Cl parted from the Hf)", "doubts": ["Some of these results are doubtful; see the notes after them."], "sort": "an attack across the Si–O bond that anchors the inhibitor", "lengths_at_its_top_Å": {"Si–O, parting": 2.3, "Si–Cl, forming": 3.02, "Hf–O, forming": 1.92}, "vibrations": "calculated and estimated", "log10_prefactor_per_second_at_250_C": 10.1, "notes_on_the_results": {"doubts": ["In the learned potential its products didn't keep the equation's bonds while they lay together on the surface, so only their energy apart is given.", "Other bonds changed too, or an inhibitor was pushed up, and the energies include that."]}}, "other_reactions": [{"equation": "HfCl₄ → HfCl₃* + Cl*", "doubts": ["Some of these results are doubtful; see the notes after them."], "r²SCAN+rVV10": {"reaction_energy_eV": -0.29}, "notes_on_the_results": {"doubts": ["Its product is a neutral HfHOCl₃ with no bond to the face or the layer, which could desorb. That wasn't calculated, so its rate isn't that of anything's staying, and leaves out any escape before that product falls back.", "The search drew one of the face's own O atoms 2.7 Å up in the products, and the energies include that. No barrier to that was calculated."]}}]}, "SiO₂": {"note": "These take the layer as given, though r²SCAN+rVV10 doesn't show it to stay at 350 °C.", "cell": "1.45 nm², with 149 atoms in the slab and its layer, 1×1 k-points and a cutoff of 540 eV", "whole_molecule": {"held_by": "no bond or hydrogen bond, going by distances", "shortest_distances_Å": {"its Hf to an inhibitor's C": 2.93}, "height_of_its_Hf_above_the_undisturbed_layer's_highest_heavy_atom_Å": 0.3, "bader_charge_of_the_bound_molecule_e": -0.02, "binding_energy_eV": {"r²SCAN+rVV10": -0.53, "rev-vdW-DF2": -0.39, "optB88-vdW": -0.66, "HSE06-D3(BJ)": -0.67, "ωB97M-V": -0.62, "spread": "0.28 eV (53%)"}, "vibrations": "estimated", "desorption": {"log10_prefactor_per_second_at_250_C": 16.5, "log10_rate_constant_per_second": {"r²SCAN+rVV10": [11.5, 12.5, 13.1], "rev-vdW-DF2": ["at once", "at once", "at once"], "optB88-vdW": [10.0, 11.3, 12.1], "HSE06-D3(BJ)": [9.8, 11.1, 12.0], "ωB97M-V": [10.4, 11.6, 12.4]}}}, "fastest_reaction_by_r²SCAN+rVV10_at_250_C": {"equation": "O–H* + HfCl₄ → O–HfCl₃* + HCl", "doubts": ["Some of these results are doubtful; see the notes after them."], "sort": "exchange of its Cl with the face's O–H", "lengths_at_its_top_Å": {"O–H, parting": 1.55, "H–Cl, forming": 1.36, "Hf–O, forming": 2.05}, "vibrations": "calculated and from the clean face and estimated", "log10_prefactor_per_second_at_250_C": 11.6, "notes_on_the_results": {"doubts": ["Its product is a lower form that another search met, perhaps at another place, and no path to that form was searched."]}}, "other_reactions": [{"equation": "O–[C₃H₉Si]* + HfCl₄ → O–HfCl₃* + [C₃H₉Si]Cl, where the inhibitor's group is in square brackets", "doubts": ["Some of these results are doubtful; see the notes after them."], "notes_on_the_results": {"doubts": ["Its saddle wasn't followed down to the reactants and the products.", "Its product is a lower form that another search met, perhaps at another place, and no path to that form was searched."]}}]}}, "precursor_on_a_layer_with_one_molecule_missing": {"SiO₂": {"note": "These take the layer as given, though r²SCAN+rVV10 doesn't show it to stay at 350 °C.", "cell": "1.45 nm², with 137 atoms in the slab and its layer, 1×1 k-points and a cutoff of 540 eV", "whole_molecule": {"held_by": "bonding of its Hf to the face's O", "shortest_distances_Å": {"its Hf to the face's O": 2.35}, "height_of_its_Hf_above_the_undisturbed_layer's_highest_heavy_atom_Å": -0.4, "bader_charge_of_the_bound_molecule_e": -0.06, "binding_energy_eV": {"r²SCAN+rVV10": -0.91, "rev-vdW-DF2": -0.67, "optB88-vdW": -0.95, "HSE06-D3(BJ)": -0.96, "ωB97M-V": -1.04, "spread": "0.37 eV (41%)"}, "vibrations": "estimated", "desorption": {"log10_prefactor_per_second_at_250_C": 17.4, "log10_rate_constant_per_second": {"r²SCAN+rVV10": [6.4, 8.5, 9.9], "rev-vdW-DF2": [9.2, 10.8, 11.9], "optB88-vdW": [5.9, 8.1, 9.6], "HSE06-D3(BJ)": [5.8, 8.0], "ωB97M-V": [4.8, 7.2, 8.8]}}}, "fastest_reaction_by_r²SCAN+rVV10_at_250_C": {"equation": "O–H* + HfCl₄ → O–HfCl₃* + HCl", "sort": "exchange of its Cl with the face's O–H", "lengths_at_its_top_Å": {"O–H, parting": 1.37, "H–Cl, forming": 1.45, "Hf–O, forming": 2.12}, "desorption_barrier_of_the_by_product_eV": {"r²SCAN+rVV10": 0.49, "rev-vdW-DF2": 0.39, "optB88-vdW": 0.46, "HSE06-D3(BJ)": 0.42, "ωB97M-V": 0.45, "spread": "0.10 eV (20%)"}, "vibrations": "calculated and from the clean face and estimated", "log10_prefactor_per_second_at_250_C": 13.1}, "other_reactions": [{"equation": "O–[C₃H₉Si]* + HfCl₄ → O–HfCl₃* + [C₃H₉Si]Cl, where the inhibitor's group is in square brackets"}]}}, "comparison": {"about": "These are calculated steps on ideal slabs, and no forecast of whether or where a film grows, even where the methods agree. A rule that we built on such steps called 22 of 50 published cases of selective deposition rightly (44%), where always saying “no selectivity” gets 25. What follows comes from the same states as the rates above. The precursor's uptake is how often an empty site gains it for at least a second. Where the bound molecule stays that long, every collision is assumed to count, less any that a calculated saddle before that state turns back. Otherwise it's the collisions times the chance of its likeliest reaction that leaves its central atom there. It has a range where a product can fall back or carry that atom off, or where the whole molecule, if it ignored its neighbours, would fill most sites but leaves within a second, as the further step that uses that state up takes a second or no time. Where r²SCAN+rVV10 has a by-product leave within that second, its calculated exit is the further step, and gives no range. By our own criterion the inhibitor stays where a lone molecule takes the layer's form within 100 s at 100 Pa, and then can't return to the gas within a second. A form that loses an H to a metal, or an acidic one to a bare metallic nitride's N or a metal's adsorbed O (whose hop to the metal is assumed), stays instead unless it's over 0.2 eV uphill in free energy, with that H adsorbed or gone as H₂ at 0.1 Pa, and always where we lack the H's energy. The layer is then taken to be complete, unless heat removes one of its molecules, or takes one over the top of a scission on a metal (other than a β hydrogen's), within a second, which may only thin it, and the precursor then has no rate. Nor has it where a form that wouldn't last crosses such a top, or loses one of two fragments other than H, sooner than it returns to the gas. Otherwise, where no form stays the surface is taken to be clean, though a few molecules may still break there, and where only another form does, whose layer wasn't calculated, the precursor has no rate. A layer is full by our own cut-off on what a further molecule gains, and a missing molecule's site is as it was before the inhibitor came. Further bonds, cross-links and reactions of a molecule's leftover ligands are left out, and only a few sorts of loss were searched. A form that has given off a by-product is assumed not to return, though on a hydroxylated oxide it might, by taking a neighbouring OH's proton.", "the_inhibitor's_fate": {"oxidised Co": {"r²SCAN+rVV10": ["stays", "stays", "stays"], "rev-vdW-DF2": ["stays", "thins or decomposes", "thins or decomposes"], "optB88-vdW": ["stays", "stays", "thins or decomposes"], "HSE06-D3(BJ)": ["stays", "stays", "stays"]}, "SiO₂": {"r²SCAN+rVV10": ["stays", "stays", "is thinned by heat"], "rev-vdW-DF2": ["stays", "stays", "is thinned by heat"], "optB88-vdW": ["stays", "stays", "is thinned by heat"], "HSE06-D3(BJ)": ["stays", "stays", "is thinned by heat"], "ωB97M-V": ["stays", "stays", "is thinned by heat"]}}, "log10_of_the_precursor's_uptake_on_oxidised Co_over_that_on_SiO₂": {"without the inhibitor": {"r²SCAN+rVV10": [0.0, 0.0, 0.0], "rev-vdW-DF2": [0.1, 0.4, 1.0], "optB88-vdW": [0.0, 0.0, 0.1], "HSE06-D3(BJ)": [0.0, 0.0, 0.0], "spread": [0.1, 0.4, 1.0]}}, "at_250_C": {"the inhibitor": "By r²SCAN+rVV10, on oxidised Co the inhibitor stays, and on SiO₂ it stays. On oxidised Co the layer is taken to form by a scission of Si–N and then the amine's leaving, whose barriers weren't all calculated. On oxidised Co H₂O removes a better-held molecule of the layer in very roughly 10^1 s (C₃H₉OSi* + H₂O → C₃H₁₀OSi + OH*, +0.9 eV). What that leaves can differ from the calculated gap. On SiO₂ the inhibitor's own barrier is rough, as its top is no saddle. On SiO₂ heat removes a better-held molecule of the layer in very roughly 10^1 s (C₃H₉OSi* + H* → C₃H₁₀OSi, +2.2 eV), but that uses up the acidic H, and so only thins it. What that leaves can differ from the calculated gap. On SiO₂ one more molecule would still lower the free energy, by about 0.5 eV. On SiO₂ our full layer is denser than most measured trimethylsilyl layers on silica, so a real one may block far less. By rev-vdW-DF2, on oxidised Co it thins or decomposes.", "without the inhibitor": "By r²SCAN+rVV10, on oxidised Co the precursor binds by 3.0 eV and stays, and is assumed to be taken up at every collision, which is an upper limit, as any barrier on its way in is left out. On oxidised Co the face has to rearrange to reach its bound state. On SiO₂ the precursor is taken up by reacting (O–H* + HfCl₄ → O–HfCl₃* + HCl), at about 10^4 s⁻¹. Its calculated uptake is within tenfold on the two by all 4 methods. It's over 1 s⁻¹ on both by all 4 methods."}}, "run_times": {"about": "Measured hours of all the calculations that this pair draws on, most of which other records share. A card is a GPU.", "programs": ["dft", "dft", "PET-MAD-S 1.6.0", "PET-OMat-S 1.0.0", "simple-dftd3 1.7"], "r²SCAN+rVV10": {"core_hours": 2184.45, "card_hours": 4.35}, "rev-vdW-DF2": {"core_hours": 145.46}, "optB88-vdW": {"core_hours": 155.73}, "HSE06-D3(BJ)": {"core_hours": 608.15, "card_hours": 0.57}, "ωB97M-V": {"core_hours": 23.59, "card_hours": 0.39}, "searches, and other runs": {"core_hours": 681.69, "card_hours": 0.39}}}